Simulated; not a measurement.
{"subject": "InP with S on 6.25% of the P sites (1.2×10²¹ cm⁻³)", "series": ["Dopants on 6.25% of the P sites of InP (1.2×10²¹ cm⁻³)", "S on P in InP"], "host": {"name": "InP", "space_group": "F-43m", "conventional_vectors_ang": {"a": [5.886, 0.0, 0.0], "b": [0.0, 5.886, 0.0], "c": [0.0, 0.0, 5.886]}, "about": "Its lattice was relaxed beforehand in our DFT code, with r²SCAN+rVV10.", "conduction_edge_at": "Γ", "valence_edge_at": "Γ"}, "cell": {"about": "One neutral dopant in a periodic cell with the undoped lattice, so the dopants form an ordered array, all of them substitutional, with no pairs, clusters or compensating defects. It doesn't show whether so much can be dissolved, or how much of it would be active in a real sample. In particular, one neutral dopant can't form a negative DX centre by taking another's electron.", "formula": "In16P15S", "nearest_dopants_apart_ang": 10.2, "vectors_ang": [[-5.886, 5.886, 5.886], [5.886, -5.886, 5.886], [5.886, 5.886, -5.886]]}, "structure": {"method": "r²SCAN in VASP 6.6.1 (our patched build), on a k-mesh of 3×3×3, through Γ, with our own optimiser. PBEsol first relaxed 6 starts with no symmetry in a cell of 64 atoms: the dopant on its site, with its neighbours moved out or in, with a bond broken in either of two ways, and shaken. r²SCAN then relaxed the lowest few there, each with the symmetry that it nearly had, and the best once more with no symmetry and a bond stretched. The lowest, and up to three others that might be lower at this concentration, were then relaxed in this cell. A form with less symmetry is taken only if it's lower by about 0.03 eV. In r²SCAN, a dopant whose valence differs from the replaced atom's began with a moment, and unless one is given lost it, or was lower without it. A hybrid's own relaxation, which wasn't run, might trap a carrier that this leaves free.", "site": "P site, beside 4 In", "point_group": "-43m", "keeps_the_site's_symmetry": true, "dopant's_move_ang": 0.0, "bonds_ang": ["In 2.626", "In 2.626", "In 2.626", "In 2.626"], "the_replaced_atom's_bonds_ang": ["In 2.549", "In 2.549", "In 2.549", "In 2.549"], "atoms_near_the_dopant_ang": ["S 0.000 0.000 0.000", "In -1.516 1.516 1.516", "In -1.516 -1.516 -1.516", "In 1.516 -1.516 1.516", "In 1.516 1.516 -1.516", "P -0.016 -2.943 2.944", "P -0.016 2.944 -2.943", "P -2.943 -0.016 2.944", "P 2.944 2.944 0.016", "P 2.944 0.016 2.944", "P -2.943 2.944 -0.016", "P 0.016 2.944 2.944", "P 0.016 -2.943 -2.943", "P 2.944 -0.016 -2.943", "P 2.944 -2.943 -0.016", "P -2.943 0.016 -2.943", "P -2.943 -2.943 0.016"]}, "lattice_strain": {"method": "r²SCAN in VASP 6.6.1 (our patched build): the doped cell's stress, less the undoped cell's and corrected for the plane waves' cutoff and the forces left on its atoms, over the host's stiffness. This is the strain that would free the cell, to first order, averaged over the dopant's orientations. It includes the free carriers' own effect. The bands below are at the undoped lattice, and the gap's further change is the undoped host's under this strain, in r²SCAN.", "known_error": "Against measured lattices, for 17 dopants in Si, Ge, diamond, GaAs, GaSb and two oxides, the median error in the strain over the dopants' density was 0.25 Å³, or 9%, with every sign right, which passed our check. In those oxides, Nb's in SrTiO₃ was 1% too large, and Sn's in In₂O₃ 37% too small. It has no layered host. ", "mean_linear_strain_percent": 0.346, "linear_strain_over_the_dopants'_density_ang3": 2.82, "gap's_further_change_eV": -0.061}, "bands": {"method": "Each method is a self-consistent run in VASP 6.6.1 (our patched build) on the structure above, with a Gaussian smearing of 0.08 eV and no spin–orbit coupling. Our own script unfolds its orbitals by projecting them on the host's Bloch states. A doped cell's band edge is where most of the weight of the host's edge state has gone, so the dopant's own states may lie in the gap beyond it. Where the dopant splits degenerate states, an edge or valley is the mean of those that fold onto one k-point of the cell. Changes are from the same cell with no dopant, and an edge's own shift is against the mean potential at the cores of the host's atoms beyond the dopant's neighbours. A share on an atom is that of the weight within all the atoms' spheres. Carriers count as free where over half of their orbital (or 35%, if that gives a whole number of them) lies on the host's few states nearest the edge, or nearly all on its nearest dozen, and the edge itself holds some. Two filled orbitals that share one such state evenly count as one. The plane waves reach 330 eV, with the PAW files In_d_GW, P_GW and S_GW. The undoped host's Fermi surface for that many carriers comes from fine k-meshes of its primitive cell, in the same method, at 0 K, and gives the rigid bands' values. The unfolded band's shift and slope at 4 pairs of k-points then give the values with the dopant, and those with the same carriers in a uniform background in its place. Those points lie away from the array's Bragg planes, on HSE06's surface for the nearest of 0.5, 1, 2 or 3 carriers in the cell. An ordered array also slows an orbital just by mixing in the host's states that it folds nearby, as a random alloy wouldn't. So the slope is divided by that which the same mixture of up to 14 of the nearest would have in the rigid bands. The Fermi level and the edges keep the array's repulsion between those states, except among nearly level ones, whose mean is taken. The optical mass is ne²/ε₀ωp², with ωp unscreened, so a measured plasma edge lies lower by about √ε∞. It has no enhancement by phonons. None of these functionals has the carriers' dynamical screening, which narrows a real doped crystal's gap, and only the hybrid has part of their exchange. The absorption edge is the lowest vertical transition that the carriers don't block, whether or not it's allowed, with no excitons or band tails. The band that holds no carriers is taken to shift as its edge does. The array folds host states near the conduction edge onto each other, and the dopant's self-consistent potential mixes them. The scattering potential is the root-mean-square matrix element between those that first become nearly level, about 0.81 eV from the edge and 1.07 Å⁻¹ apart, times the cell's volume. Where a second band is nearly level at the same wavevector, the mean includes the element with it too, which may be zero by symmetry. In the Born approximation the rate of scattering between them goes as its square. It isn't a mobility, and says nothing of scattering between other states. It's left out where the dopant mixes them strongly with further levels.", "known_error": "The masses missed our check against measured plasma energies: for 10 pairs of host and dopant, HSE06's median error was 32%, and the meta-GGAs' 19 to 34%. In HSE06, Mo in In₂O₃ got no mass, and counts as a miss. P in Ge was within 1%, Sn in In₂O₃ about 10% too light, C in GaAs 45% too heavy, and Nb in SrTiO₃ 65% too light. Two labs' masses for Al in ZnO themselves differ by a factor of 1.8. The rise of the absorption edge, or of the Fermi level over the valence edge, missed our check: for 10 donors in oxides and GaN, HSE06's was always above the measured one, by a median of 0.24 eV, or 82%, and the meta-GGAs' by 0.23 to 0.29 eV. It had the right order in 39 of the 41 pairs of one lab's samples that differ by over 0.05 eV. The gap's narrowing by carriers missed our check: for Si in β-Ga₂O₃ and Zn in GaAs, HSE06 gave only about 12% of that inferred from measurements, and the meta-GGAs about 5%. In our tests on F in ZnO and Al in Si, a cutoff of 620 eV with finer grids moved the meta-GGAs' change of gap, Fermi level and mass by at most 1%. For Al in 54 atoms of Si, a finer k-mesh moved HSE06's by 3%, 1% and under 1%. The array's shape matters. For 147 dopants in two shapes of cell, scaled to one concentration, r²SCAN's change of gap differed by a median of 0.012 eV (28% of it), and for one in ten by over 0.04 eV, or more than its own size. Between two shapes of cell, for 120 donors and acceptors in r²SCAN, the dopant's effect on the Fermi level differed by a median of 0.006 eV (2% of its depth), and for one in ten by over 0.04 eV (9%). Its effect on the mass differed by under 4% of the mass for nine in ten. ", "HSE06, a screened hybrid": {"k_mesh": "2×2×2, shifted off Γ", "spin": "It was run without spin.", "outcome": "Each dopant gives 1 free electron to the host's conduction band, or 1.2×10²¹ cm⁻³.", "undoped_gap_eV": 1.389, "gap_change_eV": -0.103, "conduction_edge": {"shift_eV": -0.218, "weight_kept_percent": 96, "on_the_dopant_percent": 3.5}, "valence_edge": {"shift_eV": -0.115, "weight_kept_percent": 96, "on_the_dopant_percent": 2.4}, "free_electrons": {"with_the_dopant": {"fermi_level_above_the_conduction_edge_eV": 1.098, "fermi_level_above_the_valence_edge_eV": 2.384, "absorption_edge's_rise_eV": 1.091, "optical_mass_in_electron_masses": 0.288, "unscreened_plasma_energy_eV": 2.42}, "undoped_in_a_uniform_background": {"gap_change_eV": -0.054, "fermi_level_above_the_conduction_edge_eV": 1.104, "absorption_edge's_rise_eV": 1.145, "optical_mass_in_electron_masses": 0.289, "unscreened_plasma_energy_eV": 2.42}, "undoped_with_rigid_bands": {"fermi_level_above_the_conduction_edge_eV": 1.088, "absorption_edge's_rise_eV": 1.184, "optical_mass_in_electron_masses": 0.292, "unscreened_plasma_energy_eV": 2.41, "states_at_the_fermi_level_per_eV_cm3": 7.3e+21}}, "band_at_the_fermi_surface": {"slope_over_the_undoped_band's": 1.01, "at_each_pair_of_k_points": [1.34, 0.97, 0.97, 0.97], "with_only_the_seven_nearest_put_down_to_the_array": 0.96, "with_the_array's_own_slowing": 0.81, "weight_kept_percent": 76, "on_the_dopant_percent": 6.2, "mostly_in_its_shell": "s", "on_the_replaced_atom_when_undoped_percent": 2.7}, "scattering_potential_for_electrons_eV_ang3": 62.0}, "r²SCAN, a meta-GGA": {"k_mesh": "6×6×6, shifted off Γ", "spin": "It was run without spin.", "outcome": "Each dopant gives 1 free electron to the host's conduction band, or 1.2×10²¹ cm⁻³.", "gap_change_eV": -0.072, "conduction_edge": {"shift_eV": -0.194, "weight_kept_percent": 96, "on_the_dopant_percent": 3.1}, "valence_edge": {"shift_eV": -0.122, "weight_kept_percent": 96, "on_the_dopant_percent": 2.4}, "free_electrons": {"with_the_dopant": {"fermi_level_above_the_conduction_edge_eV": 1.033, "fermi_level_above_the_valence_edge_eV": 2.037, "absorption_edge's_rise_eV": 1.048, "optical_mass_in_electron_masses": 0.299, "unscreened_plasma_energy_eV": 2.38}, "undoped_in_a_uniform_background": {"gap_change_eV": -0.018, "fermi_level_above_the_conduction_edge_eV": 1.031, "absorption_edge's_rise_eV": 1.099, "optical_mass_in_electron_masses": 0.298, "unscreened_plasma_energy_eV": 2.38}, "undoped_with_rigid_bands": {"fermi_level_above_the_conduction_edge_eV": 1.031, "absorption_edge's_rise_eV": 1.117, "optical_mass_in_electron_masses": 0.299, "unscreened_plasma_energy_eV": 2.38, "states_at_the_fermi_level_per_eV_cm3": 7.6e+21}, "rigid_bands'_change_with_spin_orbit_coupling": {"fermi_level's_depth_eV": -0.002, "optical_mass_percent": 0}}, "band_at_the_fermi_surface": {"slope_over_the_undoped_band's": 1.0, "at_each_pair_of_k_points": [1.27, 0.97, 0.97, 0.97], "with_only_the_seven_nearest_put_down_to_the_array": 0.96, "with_the_array's_own_slowing": 0.83, "weight_kept_percent": 79, "on_the_dopant_percent": 5.3, "mostly_in_its_shell": "s", "on_the_replaced_atom_when_undoped_percent": 2.6}, "scattering_potential_for_electrons_eV_ang3": 55.0}, "TASK, a meta-GGA made for band gaps": {"k_mesh": "6×6×6, shifted off Γ", "spin": "It was run without spin.", "outcome": "Each dopant gives 1 free electron to the host's conduction band, or 1.2×10²¹ cm⁻³.", "gap_change_eV": -0.096, "conduction_edge": {"shift_eV": -0.224, "weight_kept_percent": 96, "on_the_dopant_percent": 3.9}, "valence_edge": {"shift_eV": -0.127, "weight_kept_percent": 96, "on_the_dopant_percent": 2.3}, "free_electrons": {"with_the_dopant": {"fermi_level_above_the_conduction_edge_eV": 0.871, "fermi_level_above_the_valence_edge_eV": 2.589, "absorption_edge's_rise_eV": 0.863, "optical_mass_in_electron_masses": 0.319, "unscreened_plasma_energy_eV": 2.3}, "undoped_in_a_uniform_background": {"gap_change_eV": -0.042, "fermi_level_above_the_conduction_edge_eV": 0.865, "absorption_edge's_rise_eV": 0.912, "optical_mass_in_electron_masses": 0.307, "unscreened_plasma_energy_eV": 2.35}, "undoped_with_rigid_bands": {"fermi_level_above_the_conduction_edge_eV": 0.859, "absorption_edge's_rise_eV": 0.947, "optical_mass_in_electron_masses": 0.309, "unscreened_plasma_energy_eV": 2.34, "states_at_the_fermi_level_per_eV_cm3": 6e+21}}, "band_at_the_fermi_surface": {"slope_over_the_undoped_band's": 0.97, "at_each_pair_of_k_points": [0.97, 0.97, 0.97], "with_only_the_seven_nearest_put_down_to_the_array": 0.94, "with_the_array's_own_slowing": 0.86, "weight_kept_percent": 77, "on_the_dopant_percent": 6.1, "mostly_in_its_shell": "s", "on_the_replaced_atom_when_undoped_percent": 2.9}, "scattering_potential_for_electrons_eV_ang3": 56.0, "notes": ["At some of the sampled k-points the unfolded band isn't well defined, and the values rest on the others."]}, "LAK, a meta-GGA made for gaps and bonding": {"k_mesh": "6×6×6, shifted off Γ", "spin": "It was run without spin.", "outcome": "Each dopant gives 1 free electron to the host's conduction band, or 1.2×10²¹ cm⁻³.", "gap_change_eV": -0.09, "conduction_edge": {"shift_eV": -0.209, "weight_kept_percent": 95, "on_the_dopant_percent": 3.6}, "valence_edge": {"shift_eV": -0.119, "weight_kept_percent": 96, "on_the_dopant_percent": 2.2}, "free_electrons": {"with_the_dopant": {"fermi_level_above_the_conduction_edge_eV": 0.9, "fermi_level_above_the_valence_edge_eV": 2.409, "absorption_edge's_rise_eV": 0.893, "optical_mass_in_electron_masses": 0.335, "unscreened_plasma_energy_eV": 2.25}, "undoped_in_a_uniform_background": {"gap_change_eV": -0.007, "fermi_level_above_the_conduction_edge_eV": 0.907, "absorption_edge's_rise_eV": 0.982, "optical_mass_in_electron_masses": 0.324, "unscreened_plasma_energy_eV": 2.29}, "undoped_with_rigid_bands": {"fermi_level_above_the_conduction_edge_eV": 0.91, "absorption_edge's_rise_eV": 0.993, "optical_mass_in_electron_masses": 0.324, "unscreened_plasma_energy_eV": 2.28, "states_at_the_fermi_level_per_eV_cm3": 8.1e+21}}, "band_at_the_fermi_surface": {"slope_over_the_undoped_band's": 0.97, "at_each_pair_of_k_points": [0.96, 0.97, 0.97], "with_only_the_seven_nearest_put_down_to_the_array": 0.92, "with_the_array's_own_slowing": 0.81, "weight_kept_percent": 72, "on_the_dopant_percent": 6.3, "mostly_in_its_shell": "s", "on_the_replaced_atom_when_undoped_percent": 2.6}, "scattering_potential_for_electrons_eV_ang3": 58.0, "notes": ["At some of the sampled k-points the unfolded band isn't well defined, and the values rest on the others."]}, "agreement": "The methods agree on the number of free carriers. At the undoped lattice the gap narrows in HSE06, r²SCAN, TASK and LAK. Against the rigid bands', the optical mass changes by no more than 8% in HSE06, r²SCAN, TASK and LAK."}, "run_times": ["PBEsol relaxation of a doped cell in VASP, 6 runs (64 atoms): 194 to 522 s each on 8 vCPUs (AMD EPYC, Intel Xeon).", "r²SCAN relaxation of a doped cell in VASP, 2 runs (64 atoms): 819 to 3,147 s each on 32 vCPUs (AMD EPYC, Intel Xeon).", "r²SCAN relaxation of a doped cell in VASP (32 atoms): 324 s on 8 vCPUs (AMD EPYC).", "r²SCAN bands of the doped cell in VASP (32 atoms): 568 s on 16 vCPUs (AMD EPYC).", "r²SCAN stress of the doped cell in VASP (32 atoms): 614 s on 16 vCPUs (AMD EPYC).", "r²SCAN stress of the undoped cell in VASP (32 atoms): 750 s on 16 vCPUs (AMD EPYC).", "r²SCAN bands of the undoped cell in VASP (32 atoms): 580 s on 16 vCPUs (Intel Xeon).", "r²SCAN bands of the undoped cell with carriers in a uniform background in VASP (32 atoms): 570 s on 16 vCPUs (AMD EPYC).", "TASK bands of the doped cell in VASP (32 atoms): 714 s on 16 vCPUs (AMD EPYC).", "TASK bands of the undoped cell in VASP (32 atoms): 611 s on 16 vCPUs (AMD EPYC).", "TASK bands of the undoped cell with carriers in a uniform background in VASP (32 atoms): 572 s on 16 vCPUs (AMD EPYC).", "LAK bands of the doped cell in VASP (32 atoms): 785 s on 16 vCPUs (Intel Xeon).", "LAK bands of the undoped cell in VASP (32 atoms): 669 s on 16 vCPUs (AMD EPYC).", "LAK bands of the undoped cell with carriers in a uniform background in VASP (32 atoms): 654 s on 16 vCPUs (AMD EPYC).", "HSE06 bands of the doped cell in VASP (32 atoms): 973 s on 32 vCPUs (AMD EPYC).", "HSE06 bands of the undoped cell in VASP (32 atoms): 1,481 s on 32 vCPUs (AMD EPYC).", "HSE06 bands of the undoped cell with carriers in a uniform background in VASP (32 atoms): 1,488 s on 32 vCPUs (AMD EPYC)."]}